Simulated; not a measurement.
{"fragment": "SiHI2", "formula": "SiHI2", "face": "hexagonal MoSi₂(10-11)", "about": "Part of a network of reactions for the thermal atomic layer deposition of MoSi2 on itself. The slab was cut from the crystal at rev-vdW-DF2's lattice (a = 4.612, c = 6.600 Å), and is 6.8 Å thick, with its lowest 45% of atoms held and Si outermost. In rev-vdW-DF2 it had the lowest surface energy, by only 0.7%, of 24 endings of 6 low-index faces that aren't polar, each in its smallest cell, at chemical potentials midway between those of the film's equilibria with its two neighbouring solids. In rev-vdW-DF2's tests of this slab with Cl, CO and an adatom, a finer k-mesh than the energies' moved an energy of adsorption by up to 0.02 eV (1.5%), a wider cell (where the site was the same) by 0.02 eV (1.3%), and more held layers by 0.03 eV (2.0%), where the percentages are of those energies' mean size. The solid MoSi2 of a cycle's reactions is the usual form, against which this one's static energy is +0.028 eV an atom in rev-vdW-DF2. The film is taken to be this form of the crystal, though it may grow in another, or be amorphous.", "method": "Plane-wave PAW DFT. rev-vdW-DF2 made the structures and vibrations, from starts that learned potentials proposed, and r²SCAN+rVV10, optB88-vdW and RPBE are single points on those structures. optB88-vdW is close kin to rev-vdW-DF2, so their agreement shows little, and RPBE has no dispersion, so it binds large fragments too weakly. A star marks what is adsorbed. Each fragment is alone in its cell on a clean face, where a film that grows is crowded and rough. Energies are electronic, with no zero-point energy unless they say so. The slab is Mo18Si42, with its lowest 27 atoms held, in a cell of 1.07 nm² by 22.5 Å, with a dipole correction. Its k-mesh is 2×2 shifted for structures and 3×3 for energies, which are extrapolated from a Gaussian smearing of 0.2 eV. Each energy had a search for lower electronic states. rev-vdW-DF2's also tested for a magnet, and the other methods have spin only where it found one. Free molecules and solids were relaxed in rev-vdW-DF2 too, in cells and meshes of their own, and each method has one cutoff for them and the slab. Atoms count as bonded within 1.22 times the sum of their covalent radii plus 0.1 Å, and hollows of different stacking aren't told apart. Wavenumbers are with the slab held still, so by the reduced mass the stretch of a bond to one of its atoms is too low, by up to about half where that atom is much the lighter.", "search": "The learned potential PET-MAD relaxed 112 starts, which were made by docking it at random sites. It then tried 64 changes to the lowest. Another learned potential relaxed 144 more starts. DFT relaxed 6 of the proposed structures.", "known_errors": ["Against 9 binding energies of H, O and small molecules on Ru, Rh and Ir, derived from measurements, the mean absolute error was 0.33 eV (29% of the mean size) in rev-vdW-DF2, 0.49 (43%) in r²SCAN+rVV10, 0.33 (29%) in optB88-vdW and 0.29 (25%) in RPBE. In rev-vdW-DF2, all of them were too strong. RPBE's error is mostly that of NH₃ and two alkanes, which it binds too weakly or not at all. In rev-vdW-DF2, 7 differences between them of over 0.2 eV (0.61 on average) were 25% off, and 100% had the right sign. So rev-vdW-DF2 missed our pass mark (0.2 eV and 25%, with differences under 50% off and 85% right in sign). Trends between faces are barely tested. No measured case had a halogen, a precursor or a large ligand, or was on Mo or a compound.", "A random 75 early fragments were searched again, about three times as hard and from another seed. In rev-vdW-DF2 that found a state over 0.1 eV lower (3% of a mean formation energy) in 6 of them, by at most 0.8 eV. The larger ones among them had had about 50 to 65 starts on PET-MAD, where later ones have 112."], "first_starts_that_became_something_else_on_PET-MAD": {"SiHI* + I*": 20, "SiI2* + H*": 8, "SiH* + 2 I*": 6, "SiI* + H* + I*": 1}, "formation_energy_eV": {"reaction": "2 HI(g) + SiH4(g) → SiHI2* + 2.5 H2(g)", "rev-vdW-DF2": -2.74, "r²SCAN+rVV10": -2.89, "optB88-vdW": -2.67, "RPBE": -1.4, "range": "1.49 eV, 61% of their mean size (0.22 eV without RPBE)", "signs": "agree"}, "in_rev-vdW-DF2": {"bonded": "Si to 1 Mo and 2 Si; I to 1 Mo and 1 Si", "bonds_to_the_slab_Å": {"Si2–Si(s)": [2.42, 2.8], "Si2–Mo(s)": [2.51], "I4–Si(s)": [2.63], "I4–Mo(s)": [2.92]}, "own_bonds_Å": {"I1–Si2": 2.53, "Si2–H3": 1.51, "Si2–I4": 3.07}, "bader_charge_e": -0.38, "bader_charges_e": {"I1": -0.43, "Si2": 1.01, "H3": -0.61, "I4": -0.34}, "work_function_eV": {"clean": 5.07, "with_it": 4.84}, "d_band_centre_of_the_bonded_atoms_when_clean_eV": -0.19, "largest_move_of_a_slab_atom_Å": 0.89, "wavenumbers_cm-1": "26 40 68 79 84 110 171 222 341 616 650 2020", "poses_and_their_eV_above_it_on_the_structures_mesh": [["Si to 1 Mo and 2 Si; I to 1 Mo and 1 Si", 0.0], ["I to 1 Si; Si to 1 Mo and 1 Si", 0.09], ["I to 1 Mo and 1 Si; Si to 1 Si", 0.11], ["Si to 2 Mo and 1 Si; H to 1 Mo; I to 1 Si", 0.12], ["I to 1 Mo and 1 Si; Si to 1 Si", 0.2]], "structure_Å": "I1 0.00 0.00 2.79; Si2 0.73 1.62 0.98; H3 1.25 2.79 1.77; I4 -1.57 3.59 1.52; Mo(s) 0.66 1.37 -1.52; Si(s) 1.68 3.72 -0.62; Si(s) 2.93 1.09 0.11; Mo(s) -0.75 4.31 -1.18; Si(s) -3.66 2.69 0.21"}, "doubts": ["Some of these results are doubtful; see the notes after them."], "notes_on_the_results": {"doubts": ["It moves an atom of the slab by 0.89 Å, so it doesn't simply lie on the face as that was cut.", "In DFT 1 of its 6 starts didn't stay whole, and the lowest of those became SiI2* + H*, so this minimum may be a high and short-lived one, whose energy is no guide to how strongly the face binds it."]}, "run_times": ["a search for a fragment's poses with the learned potential PET-MAD (64 atoms): 254 s on 16 vCPUs (AMD EPYC).", "relaxations with a learned potential, and not DFT (64 atoms): 16 s on one shared H100.", "rev-vdW-DF2 relaxation of a slab, 7 runs (60 to 64 atoms): 35 to 162 s each on 16 vCPUs (AMD EPYC, Intel Xeon).", "rev-vdW-DF2 single point on a slab, with a search for lower electronic states, 4 runs (60 to 64 atoms): 17 to 553 s each on 16 vCPUs (AMD EPYC, Intel Xeon).", "r²SCAN+rVV10 single point on a slab, with a search for lower electronic states, 2 runs (60 to 64 atoms): 61 to 171 s each on 16 vCPUs (AMD EPYC, Intel Xeon).", "optB88-vdW single point on a slab, with a search for lower electronic states, 2 runs (60 to 64 atoms): 23 to 101 s each on 16 vCPUs (AMD EPYC, Intel Xeon).", "RPBE single point on a slab, with a search for lower electronic states, 2 runs (60 to 64 atoms): 34 to 35 s each on 16 vCPUs (Intel Xeon).", "rev-vdW-DF2 force constants of an adsorbate by finite differences in the DFT code (64 atoms): 388 s on 16 vCPUs (Intel Xeon)."]}